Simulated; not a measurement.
{"formula": "Sc4Zr3O12", "space_group": "P1", "property": "Raman spectrum", "method": {"name": "harmonic modes at Γ, from force constants, Born charges and Raman tensors by perturbation theory in r²SCAN, with Placzek's formula for a powder's areas at 532 nm and 300 K, off resonance", "program": "The DFT code, with our own scripts for the modes, their symmetries and their areas", "known_error": "In our tests on 40 insulators, half of 110 measured Raman lines were met within 1.4%, and nine in ten within 7%; the line of largest area was the one that is measured strongest in 8 of 10 crystals (whose spectra we took from memory), and no efficiency was set against a measured one."}, "notes": ["Strongest means of largest area. Widths aren't calculated, and a narrow line may stand taller.", "Only a few kinds of bond are examined in naming a mode's motion, so it may also stretch others.", "Polar modes are given at their transverse frequencies, with only the Raman area that is scattered within about 15 cm⁻¹ of those. Their longitudinal and oblique waves scatter at other frequencies, and are left out of the lines, the total and the shares.", "Stability away from Γ wasn't calculated.", "The remaining notes are on the crystal's structure and ground state.", "The gap in r²SCAN is typically 20 to 30% too narrow, by our tests."], "caution": "Some of these results are doubtful; see the notes after them.", "values": {"lines_allowed_by_symmetry": 111, "strongest_line_cm-1": 493, "strongest_line_percent_of_area": 5, "strongest_line_efficiency_1e-9_per_cm_per_sr": 27, "total_efficiency_1e-9_per_cm_per_sr": 610, "lines": [{"frequency_cm-1": 98, "symmetry": "A", "area_percent_of_strongest": 3, "kinetic_energy_and_motion": "Zr 51%, O 28%, Sc 22%"}, {"frequency_cm-1": 102, "symmetry": "A", "area_percent_of_strongest": 3, "kinetic_energy_and_motion": "Zr 48%, Sc 29%, O 23%"}, {"frequency_cm-1": 110, "symmetry": "A", "area_percent_of_strongest": "<1", "kinetic_energy_and_motion": "Zr 50%, Sc 27%, O 23%"}, {"frequency_cm-1": 118, "symmetry": "A", "area_percent_of_strongest": 2, "kinetic_energy_and_motion": "Zr 51%, Sc 35%"}, {"frequency_cm-1": 124, "symmetry": "A", "area_percent_of_strongest": 1, "kinetic_energy_and_motion": "Zr 51%, O 30%, Sc 19%"}, {"frequency_cm-1": 133, "symmetry": "A", "area_percent_of_strongest": 5, "kinetic_energy_and_motion": "Zr 44%, O 39%, Sc 17%"}, {"frequency_cm-1": 134, "symmetry": "A", "area_percent_of_strongest": 5, "kinetic_energy_and_motion": "Zr 40%, O 32%, Sc 27%"}, {"frequency_cm-1": 135, "symmetry": "A", "area_percent_of_strongest": 6, "kinetic_energy_and_motion": "O 42%, Zr 30%, Sc 28%"}, {"frequency_cm-1": 141, "symmetry": "A", "area_percent_of_strongest": 11, "kinetic_energy_and_motion": "Sc 42%, O 36%, Zr 22%"}, {"frequency_cm-1": 143, "symmetry": "A", "area_percent_of_strongest": 9, "kinetic_energy_and_motion": "Sc 36%, O 32%, Zr 32%"}, {"frequency_cm-1": 144, "symmetry": "A", "area_percent_of_strongest": 12, "kinetic_energy_and_motion": "Sc 40%, Zr 34%, O 26%"}, {"frequency_cm-1": 149, "symmetry": "A", "area_percent_of_strongest": 4, "kinetic_energy_and_motion": "Sc 40%, Zr 37%, O 23%"}, {"frequency_cm-1": 157, "symmetry": "A", "area_percent_of_strongest": 7, "kinetic_energy_and_motion": "O 59%, Zr 25%, Sc 16%"}, {"frequency_cm-1": 160, "symmetry": "A", "area_percent_of_strongest": 2, "kinetic_energy_and_motion": "Sc 36%, Zr 33%, O 31%"}, {"frequency_cm-1": 167, "symmetry": "A", "area_percent_of_strongest": 9, "kinetic_energy_and_motion": "Zr 36%, O 34%, Sc 30%"}, {"frequency_cm-1": 175, "symmetry": "A", "area_percent_of_strongest": 14, "kinetic_energy_and_motion": "Zr 38%, Sc 36%, O 26%"}, {"frequency_cm-1": 179, "symmetry": "A", "area_percent_of_strongest": 3, "kinetic_energy_and_motion": "Zr 50%, O 28%, Sc 22%"}, {"frequency_cm-1": 183, "symmetry": "A", "area_percent_of_strongest": 3, "kinetic_energy_and_motion": "Zr 47%, Sc 29%, O 24%"}, {"frequency_cm-1": 187, "symmetry": "A", "area_percent_of_strongest": 10, "kinetic_energy_and_motion": "Zr 42%, Sc 32%, O 27%"}, {"frequency_cm-1": 189, "symmetry": "A", "area_percent_of_strongest": 8, "kinetic_energy_and_motion": "Zr 40%, Sc 32%, O 28%"}, {"frequency_cm-1": 190, "symmetry": "A", "area_percent_of_strongest": 21, "kinetic_energy_and_motion": "Sc 41%, Zr 40%, O 19%"}, {"frequency_cm-1": 195, "symmetry": "A", "area_percent_of_strongest": 9, "kinetic_energy_and_motion": "Sc 52%, O 27%, Zr 22%"}, {"frequency_cm-1": 204, "symmetry": "A", "area_percent_of_strongest": 3, "kinetic_energy_and_motion": "Sc 46%, Zr 33%, O 21%"}, {"frequency_cm-1": 209, "symmetry": "A", "area_percent_of_strongest": 4, "kinetic_energy_and_motion": "Sc 51%, Zr 25%, O 24%"}, {"frequency_cm-1": 224, "symmetry": "A", "area_percent_of_strongest": 2, "kinetic_energy_and_motion": "O 49%, Zr 31%, Sc 20%"}, {"frequency_cm-1": 229, "symmetry": "A", "area_percent_of_strongest": 26, "kinetic_energy_and_motion": "Zr 41%, Sc 31%, O 27%"}, {"frequency_cm-1": 235, "symmetry": "A", "area_percent_of_strongest": 52, "kinetic_energy_and_motion": "Sc 42%, O 32%, Zr 25%"}, {"frequency_cm-1": 237, "symmetry": "A", "area_percent_of_strongest": 23, "kinetic_energy_and_motion": "Sc 43%, Zr 33%, O 24%"}, {"frequency_cm-1": 242, "symmetry": "A", "area_percent_of_strongest": 37, "kinetic_energy_and_motion": "Sc 62%, O 28%"}, {"frequency_cm-1": 249, "symmetry": "A", "area_percent_of_strongest": 2, "kinetic_energy_and_motion": "Sc 48%, Zr 28%, O 23%"}, {"frequency_cm-1": 252, "symmetry": "A", "area_percent_of_strongest": 2, "kinetic_energy_and_motion": "O 41%, Zr 30%, Sc 28%"}, {"frequency_cm-1": 255, "symmetry": "A", "area_percent_of_strongest": 2, "kinetic_energy_and_motion": "Sc 45%, O 28%, Zr 27%"}, {"frequency_cm-1": 256, "symmetry": "A", "area_percent_of_strongest": 9, "kinetic_energy_and_motion": "Sc 64%, O 22%"}, {"frequency_cm-1": 263, "symmetry": "A", "area_percent_of_strongest": 2, "kinetic_energy_and_motion": "O 58%, Sc 25%, Zr 17%"}, {"frequency_cm-1": 277, "symmetry": "A", "area_percent_of_strongest": 3, "kinetic_energy_and_motion": "O 53%, Sc 33%"}, {"frequency_cm-1": 289, "symmetry": "A", "area_percent_of_strongest": 44, "kinetic_energy_and_motion": "O 58%, Sc 35%; stretches Sc–O"}, {"frequency_cm-1": 290, "symmetry": "A", "area_percent_of_strongest": 70, "kinetic_energy_and_motion": "O 58%, Sc 32%; stretches Sc–O"}, {"frequency_cm-1": 293, "symmetry": "A", "area_percent_of_strongest": 13, "kinetic_energy_and_motion": "O 61%, Sc 25%; stretches Sc–O"}, {"frequency_cm-1": 297, "symmetry": "A", "area_percent_of_strongest": 18, "kinetic_energy_and_motion": "O 50%, Sc 35%; stretches Sc–O"}, {"frequency_cm-1": 302, "symmetry": "A", "area_percent_of_strongest": 7, "kinetic_energy_and_motion": "O 52%, Zr 25%, Sc 22%"}, {"frequency_cm-1": 307, "symmetry": "A", "area_percent_of_strongest": 9, "kinetic_energy_and_motion": "O 53%, Sc 40%; stretches Sc–O"}, {"frequency_cm-1": 308, "symmetry": "A", "area_percent_of_strongest": 11, "kinetic_energy_and_motion": "O 54%, Sc 32%"}, {"frequency_cm-1": 314, "symmetry": "A", "area_percent_of_strongest": 23, "kinetic_energy_and_motion": "O 53%, Sc 33%"}, {"frequency_cm-1": 319, "symmetry": "A", "area_percent_of_strongest": 19, "kinetic_energy_and_motion": "O 64%, Sc 21%"}, {"frequency_cm-1": 323, "symmetry": "A", "area_percent_of_strongest": 24, "kinetic_energy_and_motion": "O 63%, Sc 26%; stretches Sc–O"}, {"frequency_cm-1": 328, "symmetry": "A", "area_percent_of_strongest": 13, "kinetic_energy_and_motion": "O 75%, Sc 18%; stretches Sc–O"}, {"frequency_cm-1": 333, "symmetry": "A", "area_percent_of_strongest": 16, "kinetic_energy_and_motion": "O 44%, Sc 41%"}, {"frequency_cm-1": 336, "symmetry": "A", "area_percent_of_strongest": 8, "kinetic_energy_and_motion": "O 43%, Sc 37%, Zr 20%; stretches Sc–O"}, {"frequency_cm-1": 339, "symmetry": "A", "area_percent_of_strongest": 4, "kinetic_energy_and_motion": "O 46%, Sc 36%, Zr 18%; stretches Sc–O"}, {"frequency_cm-1": 339, "symmetry": "A", "area_percent_of_strongest": 4, "kinetic_energy_and_motion": "O 68%, Sc 20%; stretches Sc–O"}, {"frequency_cm-1": 342, "symmetry": "A", "area_percent_of_strongest": 4, "kinetic_energy_and_motion": "O 50%, Sc 37%; stretches Sc–O"}, {"frequency_cm-1": 347, "symmetry": "A", "area_percent_of_strongest": 14, "kinetic_energy_and_motion": "O 75%, Sc 20%; stretches Sc–O"}, {"frequency_cm-1": 351, "symmetry": "A", "area_percent_of_strongest": 9, "kinetic_energy_and_motion": "O 72%, Sc 23%; stretches Sc–O"}, {"frequency_cm-1": 354, "symmetry": "A", "area_percent_of_strongest": 27, "kinetic_energy_and_motion": "O 56%, Sc 38%; stretches Sc–O"}, {"frequency_cm-1": 356, "symmetry": "A", "area_percent_of_strongest": 16, "kinetic_energy_and_motion": "O 70%, Sc 20%"}, {"frequency_cm-1": 361, "symmetry": "A", "area_percent_of_strongest": 41, "kinetic_energy_and_motion": "O 61%, Sc 31%; stretches Sc–O"}, {"frequency_cm-1": 362, "symmetry": "A", "area_percent_of_strongest": 26, "kinetic_energy_and_motion": "O 54%, Sc 36%; stretches Sc–O"}, {"frequency_cm-1": 368, "symmetry": "A", "area_percent_of_strongest": 10, "kinetic_energy_and_motion": "O 61%, Sc 27%; stretches Sc–O"}, {"frequency_cm-1": 370, "symmetry": "A", "area_percent_of_strongest": 9, "kinetic_energy_and_motion": "O 62%, Sc 24%"}, {"frequency_cm-1": 374, "symmetry": "A", "area_percent_of_strongest": 12, "kinetic_energy_and_motion": "O 67%, Sc 20%"}, {"frequency_cm-1": 376, "symmetry": "A", "area_percent_of_strongest": 87, "kinetic_energy_and_motion": "O 61%, Sc 28%; stretches Sc–O"}, {"frequency_cm-1": 386, "symmetry": "A", "area_percent_of_strongest": 37, "kinetic_energy_and_motion": "O 61%, Sc 27%; stretches Sc–O"}, {"frequency_cm-1": 391, "symmetry": "A", "area_percent_of_strongest": 23, "kinetic_energy_and_motion": "O 78%, Sc 16%; stretches Sc–O and Zr–O"}, {"frequency_cm-1": 392, "symmetry": "A", "area_percent_of_strongest": 17, "kinetic_energy_and_motion": "O 75%, Sc 16%; stretches Sc–O"}, {"frequency_cm-1": 395, "symmetry": "A", "area_percent_of_strongest": 20, "kinetic_energy_and_motion": "O 72%, Sc 21%; stretches Sc–O"}, {"frequency_cm-1": 399, "symmetry": "A", "area_percent_of_strongest": 21, "kinetic_energy_and_motion": "O 73%, Sc 17%; stretches Sc–O"}, {"frequency_cm-1": 401, "symmetry": "A", "area_percent_of_strongest": 31, "kinetic_energy_and_motion": "O 68%, Sc 25%; stretches Sc–O and Zr–O"}, {"frequency_cm-1": 405, "symmetry": "A", "area_percent_of_strongest": 16, "kinetic_energy_and_motion": "O 66%, Sc 25%"}, {"frequency_cm-1": 410, "symmetry": "A", "area_percent_of_strongest": 19, "kinetic_energy_and_motion": "O 79%, Sc 15%; stretches Sc–O and Zr–O"}, {"frequency_cm-1": 417, "symmetry": "A", "area_percent_of_strongest": 26, "kinetic_energy_and_motion": "O 81%; stretches Sc–O"}, {"frequency_cm-1": 422, "symmetry": "A", "area_percent_of_strongest": 36, "kinetic_energy_and_motion": "O 91%; stretches Sc–O"}, {"frequency_cm-1": 427, "symmetry": "A", "area_percent_of_strongest": 18, "kinetic_energy_and_motion": "O 89%; stretches Sc–O and Zr–O"}, {"frequency_cm-1": 429, "symmetry": "A", "area_percent_of_strongest": 28, "kinetic_energy_and_motion": "O 89%"}, {"frequency_cm-1": 431, "symmetry": "A", "area_percent_of_strongest": 97, "kinetic_energy_and_motion": "O 85%; stretches Sc–O"}, {"frequency_cm-1": 435, "symmetry": "A", "area_percent_of_strongest": 50, "kinetic_energy_and_motion": "O 86%"}, {"frequency_cm-1": 437, "symmetry": "A", "area_percent_of_strongest": 47, "kinetic_energy_and_motion": "O 88%; stretches Sc–O and Zr–O"}, {"frequency_cm-1": 438, "symmetry": "A", "area_percent_of_strongest": 35, "kinetic_energy_and_motion": "O 91%"}, {"frequency_cm-1": 452, "symmetry": "A", "area_percent_of_strongest": 59, "kinetic_energy_and_motion": "O 89%; stretches Sc–O"}, {"frequency_cm-1": 454, "symmetry": "A", "area_percent_of_strongest": 50, "kinetic_energy_and_motion": "O 87%; stretches Sc–O"}, {"frequency_cm-1": 468, "symmetry": "A", "area_percent_of_strongest": 85, "kinetic_energy_and_motion": "O 92%; stretches Sc–O and Zr–O"}, {"frequency_cm-1": 478, "symmetry": "A", "area_percent_of_strongest": 65, "kinetic_energy_and_motion": "O 92%; stretches Sc–O"}, {"frequency_cm-1": 486, "symmetry": "A", "area_percent_of_strongest": 78, "kinetic_energy_and_motion": "O 94%; stretches Sc–O and Zr–O"}, {"frequency_cm-1": 493, "symmetry": "A", "area_percent_of_strongest": 100, "kinetic_energy_and_motion": "O 92%; stretches Zr–O and Sc–O"}, {"frequency_cm-1": 497, "symmetry": "A", "area_percent_of_strongest": 67, "kinetic_energy_and_motion": "O 95%; stretches Sc–O and Zr–O"}, {"frequency_cm-1": 499, "symmetry": "A", "area_percent_of_strongest": 86, "kinetic_energy_and_motion": "O 94%; stretches Sc–O and Zr–O"}, {"frequency_cm-1": 509, "symmetry": "A", "area_percent_of_strongest": 34, "kinetic_energy_and_motion": "O 96%; stretches Zr–O"}, {"frequency_cm-1": 518, "symmetry": "A", "area_percent_of_strongest": 2, "kinetic_energy_and_motion": "O 91%; stretches Sc–O and Zr–O"}, {"frequency_cm-1": 521, "symmetry": "A", "area_percent_of_strongest": 19, "kinetic_energy_and_motion": "O 97%; stretches Sc–O and Zr–O"}, {"frequency_cm-1": 529, "symmetry": "A", "area_percent_of_strongest": 8, "kinetic_energy_and_motion": "O 98%; stretches Zr–O and Sc–O"}, {"frequency_cm-1": 539, "symmetry": "A", "area_percent_of_strongest": 6, "kinetic_energy_and_motion": "O 98%; stretches Sc–O and Zr–O"}, {"frequency_cm-1": 541, "symmetry": "A", "area_percent_of_strongest": 3, "kinetic_energy_and_motion": "O 98%; stretches Zr–O and Sc–O"}, {"frequency_cm-1": 543, "symmetry": "A", "area_percent_of_strongest": 5, "kinetic_energy_and_motion": "O 98%; stretches Zr–O and Sc–O"}, {"frequency_cm-1": 552, "symmetry": "A", "area_percent_of_strongest": 5, "kinetic_energy_and_motion": "O 98%; stretches Zr–O and Sc–O"}, {"frequency_cm-1": 556, "symmetry": "A", "area_percent_of_strongest": 6, "kinetic_energy_and_motion": "O 98%; stretches Zr–O and Sc–O"}, {"frequency_cm-1": 561, "symmetry": "A", "area_percent_of_strongest": 17, "kinetic_energy_and_motion": "O 98%; stretches Zr–O"}, {"frequency_cm-1": 569, "symmetry": "A", "area_percent_of_strongest": 4, "kinetic_energy_and_motion": "O 97%; stretches Zr–O"}, {"frequency_cm-1": 574, "symmetry": "A", "area_percent_of_strongest": 9, "kinetic_energy_and_motion": "O 99%; stretches Zr–O"}, {"frequency_cm-1": 580, "symmetry": "A", "area_percent_of_strongest": 5, "kinetic_energy_and_motion": "O 99%; stretches Zr–O"}, {"frequency_cm-1": 591, "symmetry": "A", "area_percent_of_strongest": 13, "kinetic_energy_and_motion": "O 96%; stretches Zr–O and Sc–O"}, {"frequency_cm-1": 592, "symmetry": "A", "area_percent_of_strongest": 6, "kinetic_energy_and_motion": "O 97%; stretches Sc–O and Zr–O"}, {"frequency_cm-1": 612, "symmetry": "A", "area_percent_of_strongest": 1, "kinetic_energy_and_motion": "O 96%; stretches Sc–O"}, {"frequency_cm-1": 622, "symmetry": "A", "area_percent_of_strongest": 5, "kinetic_energy_and_motion": "O 95%; stretches Sc–O"}, {"frequency_cm-1": 627, "symmetry": "A", "area_percent_of_strongest": 2, "kinetic_energy_and_motion": "O 95%; stretches Sc–O"}, {"frequency_cm-1": 649, "symmetry": "A", "area_percent_of_strongest": 17, "kinetic_energy_and_motion": "O 92%; stretches Zr–O and Sc–O"}, {"frequency_cm-1": 660, "symmetry": "A", "area_percent_of_strongest": 21, "kinetic_energy_and_motion": "O 95%; stretches Sc–O and Zr–O"}, {"frequency_cm-1": 668, "symmetry": "A", "area_percent_of_strongest": 27, "kinetic_energy_and_motion": "O 94%; stretches Sc–O"}, {"frequency_cm-1": 692, "symmetry": "A", "area_percent_of_strongest": 15, "kinetic_energy_and_motion": "O 97%; stretches Zr–O"}, {"frequency_cm-1": 695, "symmetry": "A", "area_percent_of_strongest": 9, "kinetic_energy_and_motion": "O 90%; stretches Zr–O"}, {"frequency_cm-1": 712, "symmetry": "A", "area_percent_of_strongest": 2, "kinetic_energy_and_motion": "O 90%; stretches Zr–O"}, {"frequency_cm-1": 734, "symmetry": "A", "area_percent_of_strongest": 10, "kinetic_energy_and_motion": "O 97%; stretches Zr–O"}, {"frequency_cm-1": 759, "symmetry": "A", "area_percent_of_strongest": 3, "kinetic_energy_and_motion": "O 94%; stretches Zr–O"}], "optical_modes_by_where_symmetry_allows_them": {"Raman and infrared": "111A"}, "mean_electronic_permittivity": 4.61}, "structure": {"cell": {"a": 6.148, "b": 6.172, "c": 12.327, "alpha": 99.58, "beta": 99.46, "gamma": 99.53}, "sites": [["Sc", "1a", 0, 0, 0], ["Sc", "1a", -0.0036, 1.0004, 0.4964], ["Sc", "1a", 0.2786, 0.214, 0.3143], ["Sc", "1a", 0.4565, 0.7519, 0.9606], ["Sc", "1a", 0.5304, 0.2878, 0.0876], ["Sc", "1a", 0.5275, 0.2788, 0.5841], ["Sc", "1a", 0.7449, 0.9214, 0.7268], ["Sc", "1a", 0.816, 0.4629, 0.3524], ["Zr", "1a", 0.1322, 0.5998, 0.6533], ["Zr", "1a", 0.1349, 0.6007, 0.1558], ["Zr", "1a", 0.2754, 0.2128, 0.8136], ["Zr", "1a", 0.4465, 0.7428, 0.4632], ["Zr", "1a", 0.7478, 0.9195, 0.2256], ["Zr", "1a", 0.8236, 0.4719, 0.8517], ["O", "1a", 0.0364, 0.6647, 0.9961], ["O", "1a", 0.0547, 0.667, 0.4943], ["O", "1a", 0.0765, 0.9292, 0.2027], ["O", "1a", 0.08, 0.9204, 0.7092], ["O", "1a", 0.1988, 0.286, 0.1084], ["O", "1a", 0.1977, 0.2773, 0.617], ["O", "1a", 0.2158, 0.5406, 0.8192], ["O", "1a", 0.2352, 0.5471, 0.3163], ["O", "1a", 0.3167, 0.0249, 0.4445], ["O", "1a", 0.3166, 0.0271, 0.9418], ["O", "1a", 0.4545, 0.7101, 0.1262], ["O", "1a", 0.4558, 0.7009, 0.6283], ["O", "1a", 0.5606, 0.1808, 0.2462], ["O", "1a", 0.5592, 0.1841, 0.7476], ["O", "1a", 0.559, 0.4283, 0.4488], ["O", "1a", 0.5593, 0.4272, 0.9443], ["O", "1a", 0.707, 0.7851, 0.3674], ["O", "1a", 0.7129, 0.7837, 0.8648], ["O", "1a", 0.7196, 0.0301, 0.0673], ["O", "1a", 0.7156, 0.0203, 0.5669], ["O", "1a", 0.811, 0.5082, 0.6855], ["O", "1a", 0.81, 0.5276, 0.1884], ["O", "1a", 0.9563, 0.1883, 0.8686], ["O", "1a", 0.957, 0.1844, 0.3671]], "relaxed_in": "r²SCAN", "starting_structure": "a calculated one from the Materials Project"}, "ground_state": {"method": "r²SCAN", "program": "dft", "energy_above_hull_meV_per_atom": 20, "magnetic_order": "none"}, "notes_on_the_results": {"notes": ["The line at 431 cm⁻¹ is 97% as strong as the strongest, so a small error could make them change places.", "In the vibration at 493 cm⁻¹, with the largest move of an atom taken as 0.1 Å, the first-order changes of length include −0.07 to +0.09 Å for Sc–O (2.05 to 2.28 Å long, and changing most at 2.09) and −0.05 to +0.11 Å for Zr–O (2.05 to 2.25 Å long, and changing most at 2.08).", "For the three strongest lines, the sites with at least 15% of the kinetic energy are: O3 (21%) in the A line at 493 cm⁻¹; none in the A line at 431 cm⁻¹; none in the A line at 376 cm⁻¹. An element's sites are numbered in the structure's order."]}, "run_times": {"this_property": ["r²SCAN DFPT Γ-point phonons, permittivity and Born charges with their ground state (38 atoms, 24 k-points, further k-points of its own for the field's response): 4.7 min on 16 vCPUs (Intel Xeon).", "r²SCAN DFPT Raman tensors and χ⁽²⁾ with their ground state (38 atoms, 18 k-points, further k-points of its own for the field's response): 5.5 min on 16 vCPUs (Intel Xeon).", "Together these used 2.7 vCPU-hours."]}}